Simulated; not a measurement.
{"formula": "Li3(TeO3)(OH)", "space_group": "P2_1/m", "property": "electric field gradients and quadrupole couplings", "method": {"name": "r²SCAN+rVV10", "program": "dft", "known_error": "In our tests on 74 crystals, 83 quadrupole couplings of various elements lay typically 10% from the measured ones, and within 25% four times in five, though small ones can be far off."}, "notes": ["The gradients are for atoms at rest. Vzz is the tensor's principal value of largest size. A coupling is the size of eQVzz/h, for the isotope's tabulated quadrupole moment Q (Stone, IAEA, INDC(NDS)-0833, 2021). A site's number counts its element's sites in the structure's order.", "Spin–orbit coupling is left out, which can move the gradients at and beside Te. In our tests it moved some heavy elements' by next to nothing, and Bi's in Bi₂Se₃ by over half.", "Our tests had no ²H. Where water or a CH₃, NH₃ or NH₄ group turns, a measured coupling is an average, and can be far smaller.", "The remaining notes are on the crystal's structure and ground state.", "The gap in r²SCAN+rVV10 is typically 20 to 30% too narrow, by our tests."], "structure": {"cell": {"a": 5.388, "b": 6.299, "c": 6.55, "beta": 113.53}, "sites": [["Li", "2e", 0.2195, 0.25, 0.1508], ["Li", "4f", 0.2468, 0.5165, 0.8433], ["H", "2e", 0.0411, 0.25, 0.458], ["Te", "2e", 0.6728, 0.25, 0.6744], ["O", "2e", 0.0505, 0.25, 0.8144], ["O", "2e", 0.9806, 0.25, 0.2984], ["O", "4f", 0.4032, 0.5257, 0.1735]], "relaxed_in": "r²SCAN+rVV10", "starting_structure": "a measured one from the Crystallography Open Database"}, "values": {"sites": {"Li1": {"Vzz_1e21_V_per_m2": 0.165, "asymmetry": 0.32, "Vzz_axis": "at 76° to its shortest bond (to O)", "isotope": "7Li", "quadrupole_coupling_size_MHz": 0.159, "highest_NQR_line_MHz": 0.081}, "Li2": {"Vzz_1e21_V_per_m2": -0.143, "asymmetry": 0.77, "Vzz_axis": "towards a neighbouring O", "isotope": "7Li", "quadrupole_coupling_size_MHz": 0.139, "highest_NQR_line_MHz": 0.076}, "H": {"Vzz_1e21_V_per_m2": 4.53, "asymmetry": 0.02, "isotope": "2H", "quadrupole_coupling_size_MHz": 0.313, "highest_NQR_line_MHz": 0.236}, "Te": {"Vzz_1e21_V_per_m2": -44.5, "asymmetry": 0.0}, "O1": {"Vzz_1e21_V_per_m2": 10.3, "asymmetry": 0.04, "isotope": "17O", "quadrupole_coupling_size_MHz": 6.38, "highest_NQR_line_MHz": 1.91}, "O2": {"Vzz_1e21_V_per_m2": 13.6, "asymmetry": 0.03, "isotope": "17O", "quadrupole_coupling_size_MHz": 8.4, "highest_NQR_line_MHz": 2.52}, "O3": {"Vzz_1e21_V_per_m2": 10.3, "asymmetry": 0.07, "isotope": "17O", "quadrupole_coupling_size_MHz": 6.39, "highest_NQR_line_MHz": 1.92}}}, "ground_state": {"method": "r²SCAN+rVV10", "program": "dft", "energy_above_hull_meV_per_atom": 0, "magnetic_order": "none"}, "run_times": {"this_property": ["r²SCAN+rVV10 single point with electric field gradients (18 atoms, 180 k-points): 7 s on 16 vCPUs (AMD EPYC)."]}}